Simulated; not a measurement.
{"formula": "Y2Rh5B2Sb", "space_group": "P4/mbm", "property": "Bader charges", "method": {"name": "r²SCAN, with Bader's analysis of the density", "program": "our DFT code", "known_error": "In our tests on over 100 crystals, our DFT code's and VASP's mean charges of an element differed by 0.01 e in the median, and by about 0.3 e at most, in perchlorates, where our DFT code's match a calculation with all the electrons."}, "notes": ["Sites are numbered by element in the order of the structure's list, and are given only where an element's atoms differ by 0.05 e or more.", "A Bader charge is not an oxidation state: in a salt it's usually smaller, and in an alloy it also counts how the atoms share the space.", "Our own script averages the atoms' charges, and gives any maximum of the density on a bond between two like atoms of a non-metal or metalloid to those atoms.", "Electrons between the atoms, as in an electride, count as an atom's unless the density has a maximum there.", "The values leave out spin–orbit coupling."], "structure": {"cell": {"a": 9.467, "c": 3.311}, "sites": [["Y", "4g", 0.1752, 0.6752, 0], ["Rh", "2c", 0, 0.5, 0.5], ["Rh", "8j", 0.071, 0.2244, 0.5], ["B", "4g", 0.3803, 0.8803, 0], ["Sb", "2a", 0, 0, 0]], "relaxed_in": "r²SCAN", "starting_structure": "a calculated one from the Alexandria database"}, "values": {"mean_charges_e": {"Y": 1.72, "Rh": -0.62, "B": -0.23, "Sb": 0.13}, "charges_of_unlike_sites_e": {"Rh1": -0.52, "Rh2": -0.65}, "mean_basin_volumes_Å3": {"Y": 13.2, "Rh": 17.2, "B": 8.5, "Sb": 19.3}}, "ground_state": {"method": "r²SCAN", "program": "our DFT code", "energy_above_hull_meV_per_atom": 11, "magnetic_order": "none"}, "run_times": {"this_property": ["Our DFT code, r²SCAN single point with Bader charges (20 atoms, 288 k-points): 30 s on 16 vCPUs (Intel Xeon)."]}}